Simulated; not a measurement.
{"formula": "CaPd12Bi3", "space_group": "P4/mmm", "property": "orbital make-up of the electronic states", "method": {"name": "r²SCAN, with Löwdin's projections of the states", "program": "our DFT code", "known_error": "In our tests on 61 crystals, our DFT code and VASP agreed within 0.05 eV on a centre and 1 point on a share nine times in ten, but another choice of orbitals often changes a share by 10 to 60% of itself, and typically moves a centre by 0.1 eV, or by 0.3 for an early metal's d and 0.7 for a metal's p."}, "notes": ["Our DFT code projects the states on free atoms' orbitals, made orthogonal by Löwdin's method, and our own script averages over energy, so counts and shares are approximate.", "A shell's centre is the mean energy of the middle 80% of its filled states, over all its element's atoms, and its marks are the means around their 10% and 90% points. Its count includes its share of the bonds, so a formally empty shell has one too.", "Energies are from the Fermi level, and states are counted down to −12 eV, or −17 for Bi 6s and Bi 6p. A shell may have gaps between its marks, so its centre is a mean and needn't be a level. Weight in a distant band can pull a mark far out, and the centre too.", "Densities of states are of both spins, and are converged to about 5%, except beside narrow peaks and in dips. Those at the Fermi level are averaged over about 0.1 eV, so beside a steep edge they take in its tail.", "The rest of the states lies in shells that aren't named, such as most elements' outer s, or in no orbital, as between the atoms. Most metals' empty p shells aren't projected on, so their neighbours' counts and shares take in part of that weight.", "The empty d shell of Ca is projected on for the shares, and not for the counts.", "The d shell of Ca is wide enough to take in part of the neighbours' states, so its weight at the Fermi level can be too high.", "These states are calculated without spin–orbit coupling, which would split Bi 6p."], "structure": {"cell": {"a": 4.099, "c": 16.363}, "sites": [["Ca", "1a", 0, 0, 0], ["Pd", "1c", 0.5, 0.5, 0], ["Pd", "1d", 0.5, 0.5, 0.5], ["Pd", "2h", 0.5, 0.5, 0.2552], ["Pd", "4i", 0, 0.5, 0.1269], ["Pd", "4i", 0, 0.5, 0.3754], ["Bi", "1b", 0, 0, 0.5], ["Bi", "2g", 0, 0, 0.2442]], "relaxed_in": "r²SCAN", "starting_structure": "a calculated one from the Alexandria database"}, "values": {"filled_shells": {"Pd 4d": {"electrons_per_atom": 9.4, "centre_eV": -2.76, "lower_mark_eV": -4.5, "upper_mark_eV": -1.2}, "Bi 6s": {"electrons_per_atom": 1.7, "centre_eV": -11.44, "lower_mark_eV": -12.7, "upper_mark_eV": -2.6}, "Bi 6p": {"electrons_per_atom": 2.9, "centre_eV": -4.75, "lower_mark_eV": -6.2, "upper_mark_eV": -1.4}}, "states_at_the_fermi_level_per_eV_per_atom": 0.3, "mean_states_per_eV_per_atom_in_ranges_from_the_fermi_level": {"−1.5 to 0 eV": 0.77, "−0.3 to 0 eV": 0.27, "0 to 0.3 eV": 0.47, "0 to 1.5 eV": 0.42}, "shares_at_the_fermi_level_percent": {"Pd 4d": 55, "Bi 6p": 29, "Bi 6s": 2, "Ca 3d": 1, "the rest": 13}, "states_at_the_fermi_level_per_eV_per_atom_of_its_element": {"Ca 3d": 0.062, "Pd 4d": 0.22, "Bi 6s": 0.029, "Bi 6p": 0.46}}, "ground_state": {"method": "r²SCAN", "program": "our DFT code", "energy_above_hull_meV_per_atom": 15, "magnetic_order": "none"}, "notes_on_the_results": {"notes": ["Within 1.5 eV of the Fermi level the density of states, per eV and atom and averaged over about 0.1 eV, is highest (1.86) at the lower end of that range. Within 1.5 eV of the Fermi level it is lowest (0.26) at −0.10 eV."]}, "run_times": {"this_property": ["Our DFT code, r²SCAN single point with density of states, 2 runs (16 atoms, 243 k-points, 1,024-point k-mesh for the density of states): 27 to 65 s each on 16 vCPUs (AMD EPYC).", "Of these, the runs added for the analysis of the shells (methods run: r²SCAN) used 7.2 vCPU-minutes.", "Of these, the runs added for the analysis of the Fermi level (methods run: r²SCAN) used 17 vCPU-minutes.", "A calculation may also rest on runs that weren't added for it."]}}